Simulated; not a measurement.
{"formula": "NaTlPb2Br6", "space_group": "R3", "property": "band gap", "method": {"name": "HSE06, without phonons or spin–orbit coupling, but for the values that name the coupling", "program": "dft", "known_error": "In our tests on 56 compounds of Tl, Pb or Bi, HSE06 without spin–orbit coupling missed the measured gap by 0.5 eV on average, and was usually too wide."}, "notes": ["HSE06's band edges were sought on its k-mesh, at points where the ground state's bands lie at or near their edges, and where its own levels pointed to a narrower gap. So a place that symmetry doesn't fix is usually taken from those bands, and is only rough.", "The change that spin–orbit coupling makes to the gap is from HSE06 made self-consistent with it.", "If this is a halide perovskite, its gap with the coupling is far too narrow: in our tests by 0.5 eV with germanium, and in static cubic cells by 1.1 to 2.1 with tin and 1.5 with lead.", "Coordinates of k are in the reciprocal axes of the conventional cell."], "values": {"band_gap_eV": 3.4, "gap_type": "indirect", "valence_top_at": "Γ", "conduction_bottom_at": "near k = (0.07, 0.09, 0.31)", "least_direct_gap_eV": 3.46, "least_direct_gap_at": "near k = (0.02, 0.02, 0.11)", "band_gap_with_spin_orbit_eV": 2.35, "gap_type_with_spin_orbit": "indirect, but nearly direct", "least_direct_gap_with_spin_orbit_eV": 2.36}, "structure": {"cell": {"a": 7.75, "c": 20.39}, "sites": [["Na", "3a", 0, 0, 0], ["Tl", "3a", 0, 0, 0.4855], ["Pb", "3a", 0, 0, 0.1989], ["Pb", "3a", 0, 0, 0.6894], ["Br", "9b", 0.0157, 0.3535, 0.2672], ["Br", "9b", 0.0695, 0.7122, 0.7659]], "relaxed_in": "r²SCAN+rVV10", "starting_structure": "a calculated one from the Alexandria database"}, "ground_state": {"method": "r²SCAN+rVV10", "program": "dft", "energy_above_hull_meV_per_atom": 63, "band_gap_eV": 3.04, "band_gap_with_spin_orbit_eV": 2.01, "magnetic_order": "none"}, "notes_on_the_results": {"notes": ["At their nearest, the two edges' k-points lie 0.16 Å⁻¹ apart."]}, "run_times": {"this_property": ["HSE06 single point with band energies, 2 runs (10 atoms, 16 k-points): 17 s (bands at 4 k-points) and 28 s (bands at 5 k-points) on 16 vCPUs (Intel Xeon).", "HSE06+SOC single point with band energies (10 atoms, 16 k-points, bands at 4 k-points): 1.7 min on 16 vCPUs (AMD EPYC).", "Together these used 39 vCPU-minutes."]}}